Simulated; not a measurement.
{"material": "amorphous SiO₂/largely crystalline HfO₂ with an oxide layer of 50% La and 50% Lu, at 10.9×10¹⁴ cations/cm²", "family": "thinner and thicker dipole layers between amorphous silica and largely crystalline hafnia", "design": {"dopant": "La", "codopant": "Lu", "share": 50, "cations": 12}, "added_cations_1e14_per_cm2": {"La": 5.44, "Lu": 5.44}, "method": "Learned potentials made this structure. NEP89 quenched the two films, and PET-MAD relaxed them, and then, with every mass set to 25 u, melted the middle of the stack at 5000 K, held it at 3200 K for 4.5 ps, cooled it to 1400 K in 9 ps and then to 100 K, and relaxed it. r²SCAN at 500 eV (PAW, Γ point, dipole correction) then relaxed it for up to 12 steps, towards 0.12 eV/Å. Atoms tagged 0 stayed where the potentials put them, and those tagged 2 moved as one body. The undoped stacks' and crystalline oxides' values were calculated beforehand in the DFT code, with the same PAW files. A threshold shift is the vacuum step of a blank, which is the same stack with a layer of HfO₂, less this stack's. The blank's layer has as many cations as this one. What HSE06 adds to the blank is taken from a blank with eight. No cell was tested for whether bonds still join the silica to the hafnia.", "check_against_measurements": "At this dose the method failed its check. With La, Al and Y, mean shifts from the blank were 0.37 V off, where predicting no shift gives 0.29, though the three came out in the measured order. From the stack with no layer, which wasn't the check's zero, they were 0.20 V off. The measured values were interpolated or scaled from other doses, and the other elements and quantities are unchecked at this one. Measured with La alone, in other stacks: −55 mV for each 10¹⁴/cm² (Suarez-Segovia et al., IEEE Electron Device Letters), and −0.35 V from a cap of unknown dose (Sato et al., VLSI Symposium 2008). No measured shift was compared for Lu.", "limits": "There is no silicon channel, gate metal or fixed charge, and the layer was put at the interface by hand. The potentials have no explicit long-range electrostatics. PET-MAD's energies favour large dipoles more than r²SCAN's do, so it probably exaggerates differences between layers. The slab's free faces can set its gap. The melt's height is fixed by an assumed volume for each oxide, which the added thickness mostly repeats.", "note": "This is one small glass. Its step scatters from glass to glass by 0.6 to 1.2 V, depending on the layer, so only the mean of many is a prediction. A state's shares are as the DFT code divides it among the atoms, and another division would give other shares.", "zero_of_the_shifts": "The blank only adds HfO₂ to HfO₂, which should shift nothing, yet its vacuum step lies 0.41 ± 0.05 V from that of the stack with no layer, for an unknown cause. So the zero of these shifts is unsure by about that much, and those from the blank were mostly more negative than the measured ones.", "threshold_shift_of_all_cells_V": {"mean": -0.626, "standard_error": 0.07, "cells": 127, "mean_from_the_stack_with_no_layer": -0.213}, "r2SCAN": {"vacuum_step_hafnia_less_silica_eV": -2.905, "slab_gap_eV": 3.415, "highest_filled_state_shares": {"O": 0.94, "Si": 0.03, "Hf": 0.0, "Lu": 0.03, "La": 0.0}, "lowest_empty_state_shares": {"O": 0.39, "Si": 0.0, "Hf": 0.61, "Lu": 0.0, "La": 0.0}, "threshold_shift_V": 1.129, "largest_force_left_eV_per_angstrom": 0.433, "dopants": {"La": {"effective_coordination_number": 6.02, "oxygen_bond_angstrom": 2.485, "share_of_its_oxygens_on_Si": 0.39, "share_of_its_oxygens_on_Hf": 0.54}, "Lu": {"effective_coordination_number": 4.88, "oxygen_bond_angstrom": 2.21, "share_of_its_oxygens_on_Si": 0.73, "share_of_its_oxygens_on_Hf": 0.19}}, "Si_O_Si_bridges": 38, "oxygens_on_one_Si": 20, "O_O_bonds": 0}, "structure_from_the_learned_potentials": {"cell_angstrom": [10.5, 10.5, 31.0], "elements": "O Si O Si O O O O O O Si O Si O O O O Si O Si O O O Si O O Si O O O O Si Si Si O O Si O Si O O O O O O O Si Si Si O Si O Si Si O Si O O O O Si O Si Si O O O O O O Si O O Hf O O O O O O O Hf O O Hf O O Hf Hf Hf Hf O O O O O Hf O O O O O Hf O Hf Hf Hf O Hf O Hf Hf O O O Hf O Hf Hf O O O O Hf O O O O O O Hf O O Hf O O Hf O O Hf Hf O O O O O Lu La O Lu Lu Lu O La O O La O O O O La La O O Lu O O O O O Lu La O", "tags": "100011000101101101011011100110011111000111001110001001111000010000000100112112122211122211122211212112212121122112112112212212222112221121122211111111111111111111111111111111", "positions_angstrom": [[0.404, 7.532, 10.331], [8.499, 0.38, 6.618], [6.005, 5.307, 8.211], [9.253, 5.872, 7.153], [4.464, 7.626, 13.851], [6.591, 3.97, 10.484], [2.183, 1.842, 8.399], [8.112, 10.235, 8.061], [0.698, 2.908, 6.479], [6.369, 8.835, 9.364], [9.8, 2.844, 7.326], [9.588, 9.298, 12.554], [1.044, 1.999, 9.562], [5.594, 0.103, 7.592], [2.413, 5.767, 11.025], [9.579, 5.37, 10.581], [1.512, 9.627, 8.068], [6.695, 7.998, 10.675], [10.091, 1.973, 8.662], [9.478, 6.887, 9.992], [4.15, 4.174, 9.611], [7.318, 10.379, 5.606], [6.426, 0.823, 10.046], [2.864, 4.228, 10.608], [8.357, 9.8, 14.76], [7.854, 5.862, 6.321], [1.434, 7.113, 6.304], [6.205, 8.852, 12.033], [2.826, 8.221, 10.023], [1.994, 0.681, 6.039], [9.397, 4.352, 7.692], [3.083, 9.778, 16.396], [4.846, 9.011, 13.13], [1.873, 7.314, 11.01], [1.854, 8.012, 12.466], [5.471, 4.938, 12.843], [5.011, 2.874, 6.403], [5.503, 6.865, 6.103], [4.252, 7.87, 6.111], [8.307, 7.716, 10.792], [2.14, 1.819, 13.547], [1.123, 0.917, 10.738], [9.069, 6.907, 8.417], [4.816, 9.271, 5.395], [2.06, 4.319, 14.12], [3.401, 3.42, 11.917], [6.445, 5.186, 11.627], [2.5, 8.381, 8.459], [2.096, 2.129, 6.795], [8.59, 2.023, 6.596], [3.071, 3.173, 13.487], [5.71, 4.23, 5.822], [5.738, 3.947, 9.087], [9.453, 5.034, 12.175], [7.87, 5.48, 12.425], [8.972, 0.036, 13.374], [10.22, 6.142, 13.117], [1.685, 7.072, 7.924], [0.053, 6.23, 6.185], [9.991, 10.393, 6.312], [1.025, 9.971, 6.538], [6.018, 6.537, 10.803], [6.66, 10.376, 8.774], [6.28, 5.552, 6.61], [3.852, 8.416, 7.578], [5.303, 1.534, 5.521], [3.381, 3.003, 6.369], [5.571, 2.79, 7.948], [1.128, 8.597, 5.709], [1.486, 3.506, 10.116], [5.718, 0.02, 5.969], [2.946, 6.941, 5.618], [9.806, 5.697, 19.699], [8.232, 9.316, 19.253], [6.473, 9.274, 23.785], [2.172, 9.447, 15.11], [0.577, 8.255, 21.165], [6.471, 4.027, 23.786], [2.452, 7.417, 19.488], [8.224, 3.701, 25.597], [8.223, 8.952, 25.598], [4.721, 5.141, 24.08], [4.653, 2.394, 21.558], [4.87, 7.554, 20.748], [9.967, 1.144, 21.404], [9.972, 9.275, 23.782], [1.23, 1.259, 25.545], [8.222, 10.39, 24.072], [3.018, 1.416, 18.433], [3.048, 1.079, 21.493], [8.366, 4.219, 20.108], [9.975, 1.3, 23.591], [4.724, 1.259, 25.544], [2.969, 4.028, 23.787], [2.335, 2.402, 20.091], [1.213, 0.38, 22.008], [4.724, 10.389, 24.073], [6.932, 2.823, 20.531], [1.22, 3.699, 25.605], [3.537, 5.127, 19.683], [8.239, 5.363, 21.917], [6.472, 6.551, 23.595], [2.972, 7.805, 25.176], [8.106, 7.838, 20.844], [2.972, 2.552, 25.172], [8.266, 2.21, 17.196], [9.973, 2.554, 25.173], [6.461, 5.378, 19.862], [1.216, 9.039, 19.462], [1.218, 8.952, 25.599], [1.222, 5.139, 24.079], [9.999, 6.689, 21.452], [1.909, 10.124, 17.57], [2.975, 1.305, 23.585], [8.216, 0.336, 21.963], [3.114, 6.455, 21.23], [4.718, 3.699, 25.6], [6.507, 6.693, 21.455], [5.027, 3.801, 20.248], [9.975, 4.024, 23.786], [8.215, 1.262, 25.542], [1.276, 5.6, 21.79], [1.228, 6.511, 25.549], [1.221, 10.391, 24.071], [4.714, 10.436, 21.978], [2.977, 6.555, 23.592], [2.971, 9.279, 23.79], [9.972, 6.551, 23.595], [8.224, 6.511, 25.55], [2.357, 2.865, 17.297], [6.342, 1.027, 21.396], [6.47, 1.301, 23.586], [4.724, 8.948, 25.598], [6.473, 7.803, 25.177], [9.805, 2.905, 20.543], [7.135, 8.171, 17.99], [9.973, 7.807, 25.174], [4.757, 5.263, 21.944], [4.012, 0.641, 16.636], [6.47, 2.554, 25.17], [8.224, 5.141, 24.077], [4.722, 6.508, 25.554], [10.083, 8.451, 18.243], [8.391, 0.236, 17.591], [7.869, 1.003, 12.766], [2.816, 10.346, 19.885], [5.972, 0.817, 12.053], [9.132, 6.519, 17.094], [4.894, 5.248, 16.533], [1.659, 10.404, 12.489], [4.622, 3.083, 16.406], [5.603, 5.991, 14.629], [10.388, 0.716, 13.887], [4.843, 6.981, 18.29], [4.722, 2.544, 18.66], [6.566, 2.054, 16.302], [6.362, 10.023, 16.219], [10.034, 10.442, 19.835], [6.693, 10.447, 19.783], [9.796, 2.238, 16.049], [5.58, 10.091, 14.109], [10.363, 10.026, 16.132], [1.626, 6.743, 14.492], [3.881, 10.018, 12.289], [4.137, 8.599, 16.796], [8.769, 7.652, 13.671], [9.785, 3.576, 12.665], [0.707, 5.617, 16.892], [10.193, 7.787, 15.304], [7.449, 6.789, 15.158], [4.398, 2.955, 14.356], [0.344, 2.812, 14.244], [1.339, 4.49, 18.718], [8.387, 3.986, 18.11]]}, "structure_after_r2SCAN": {"cell_angstrom": [10.5, 10.5, 31.0], "elements": "O Si O Si O O O O O O Si O Si O O O O Si O Si O O O Si O O Si O O O O Si Si Si O O Si O Si O O O O O O O Si Si Si O Si O Si Si O Si O O O O Si O Si Si O O O O O O Si O O Hf O O O O O O O Hf O O Hf O O Hf Hf Hf Hf O O O O O Hf O O O O O Hf O Hf Hf Hf O Hf O Hf Hf O O O Hf O Hf Hf O O O O Hf O O O O O O Hf O O Hf O O Hf O O Hf Hf O O O O O Lu La O Lu Lu Lu O La O O La O O O O La La O O Lu O O O O O Lu La O", "tags": "100011000101101101011011100110011111000111001110001001111000010000000100112112122211122211122211212112212121122112112112212212222112221121122211111111111111111111111111111111", "positions_angstrom": [[0.446, 7.486, 10.262], [8.499, 0.38, 6.618], [6.005, 5.307, 8.211], [9.253, 5.872, 7.153], [4.392, 7.869, 13.7], [6.512, 3.796, 10.522], [2.183, 1.842, 8.399], [8.112, 10.235, 8.061], [0.698, 2.908, 6.479], [6.444, 8.8, 9.342], [9.8, 2.844, 7.326], [9.795, 9.764, 12.288], [1.038, 2.097, 9.523], [5.594, 0.103, 7.592], [2.442, 5.796, 11.063], [9.543, 5.334, 10.587], [1.512, 9.627, 8.068], [6.798, 7.917, 10.602], [10.091, 1.973, 8.662], [9.518, 6.842, 9.974], [4.141, 4.313, 9.483], [7.318, 10.379, 5.606], [6.398, 0.813, 10.046], [2.851, 4.301, 10.453], [8.479, 10.09, 14.445], [7.854, 5.862, 6.321], [1.434, 7.113, 6.304], [6.285, 8.543, 12.029], [2.879, 8.218, 10.003], [1.994, 0.681, 6.039], [9.397, 4.352, 7.692], [3.246, 10.013, 15.944], [4.933, 9.149, 12.859], [1.9, 7.336, 10.954], [1.833, 8.111, 12.362], [5.359, 5.106, 12.677], [5.011, 2.874, 6.403], [5.503, 6.865, 6.103], [4.252, 7.87, 6.111], [8.432, 7.733, 10.865], [2.353, 1.876, 13.505], [1.16, 1.106, 10.756], [9.069, 6.907, 8.417], [4.816, 9.271, 5.395], [2.696, 4.344, 14.077], [3.435, 3.33, 11.623], [6.484, 5.103, 11.562], [2.5, 8.381, 8.459], [2.096, 2.129, 6.795], [8.59, 2.023, 6.596], [3.375, 3.11, 13.207], [5.71, 4.23, 5.822], [5.738, 3.947, 9.087], [9.5, 5.054, 12.207], [7.856, 5.196, 12.468], [9.099, 0.468, 13.127], [10.181, 6.315, 12.998], [1.685, 7.072, 7.924], [0.053, 6.23, 6.185], [9.991, 10.393, 6.312], [1.025, 9.971, 6.538], [6.295, 6.384, 10.584], [6.66, 10.376, 8.774], [6.28, 5.552, 6.61], [3.852, 8.416, 7.578], [5.303, 1.534, 5.521], [3.381, 3.003, 6.369], [5.571, 2.79, 7.948], [1.128, 8.597, 5.709], [1.447, 3.665, 9.936], [5.718, 0.02, 5.969], [2.946, 6.941, 5.618], [10.008, 5.946, 19.222], [8.411, 9.525, 18.854], [6.668, 9.571, 23.268], [2.29, 9.709, 14.7], [0.971, 8.423, 20.756], [6.666, 4.324, 23.27], [2.678, 7.664, 18.929], [8.418, 3.998, 25.081], [8.418, 9.25, 25.082], [4.916, 5.439, 23.563], [4.843, 2.683, 20.992], [5.04, 7.811, 20.273], [10.175, 1.434, 20.879], [10.167, 9.572, 23.265], [1.424, 1.556, 25.028], [8.416, 10.687, 23.555], [3.162, 1.651, 17.914], [3.24, 1.357, 20.977], [8.526, 4.524, 19.596], [10.17, 1.598, 23.074], [4.918, 1.556, 25.028], [3.164, 4.326, 23.27], [2.469, 2.646, 19.563], [1.409, 0.667, 21.508], [4.918, 10.686, 23.556], [7.113, 3.047, 19.871], [1.415, 3.996, 25.088], [3.663, 5.358, 19.187], [8.424, 5.603, 21.418], [6.667, 6.849, 23.079], [3.166, 8.102, 24.66], [8.349, 8.091, 20.469], [3.166, 2.849, 24.655], [8.381, 2.442, 17.007], [10.167, 2.852, 24.656], [6.632, 5.658, 19.367], [1.432, 9.267, 19.004], [1.412, 9.249, 25.082], [1.417, 5.437, 23.563], [10.206, 6.962, 20.959], [2.098, 10.342, 17.146], [3.169, 1.602, 23.068], [8.421, 0.654, 21.444], [3.248, 6.714, 20.697], [4.913, 3.996, 25.084], [6.667, 6.958, 20.961], [5.197, 4.08, 19.678], [10.17, 4.321, 23.269], [8.41, 1.559, 25.026], [1.455, 5.799, 21.324], [1.423, 6.809, 25.032], [1.416, 10.688, 23.555], [4.906, 10.738, 21.479], [3.172, 6.852, 23.076], [3.165, 9.577, 23.273], [10.166, 6.848, 23.078], [8.419, 6.808, 25.034], [2.382, 2.988, 16.729], [6.534, 1.314, 20.874], [6.665, 1.599, 23.07], [4.918, 9.246, 25.082], [6.668, 8.1, 24.66], [9.945, 3.128, 19.878], [7.308, 8.343, 17.652], [10.167, 8.104, 24.658], [4.942, 5.536, 21.433], [4.183, 0.875, 16.168], [6.665, 2.851, 24.653], [8.419, 5.438, 23.561], [4.917, 6.806, 25.038], [10.256, 8.641, 17.888], [8.502, 0.428, 17.28], [7.932, 1.395, 12.588], [3.025, 10.601, 19.415], [5.933, 1.31, 12.037], [9.201, 6.76, 16.609], [5.112, 5.432, 16.088], [1.722, 10.504, 12.419], [4.822, 3.264, 15.818], [5.755, 6.364, 14.272], [10.473, 1.098, 13.792], [5.018, 7.202, 17.821], [4.828, 2.859, 18.078], [6.78, 2.296, 15.95], [6.539, 10.22, 15.856], [10.258, 10.636, 19.42], [6.826, 10.644, 19.348], [10.036, 2.418, 16.085], [5.737, 10.257, 13.764], [10.486, 10.254, 15.832], [1.783, 6.83, 14.276], [3.982, 10.135, 12.016], [4.29, 8.844, 16.387], [8.918, 8.061, 13.287], [10.126, 3.737, 12.838], [0.769, 5.621, 16.288], [10.347, 8.071, 14.994], [7.565, 7.268, 14.831], [4.853, 2.647, 13.724], [0.771, 3.054, 14.417], [1.414, 4.606, 18.195], [8.472, 4.375, 17.613]]}, "run_times": ["melt and quench of 2 cells with the learned potential PET-MAD, 64 runs (174 atoms): 2,757 to 5,370 s each on 4 vCPUs (AMD EPYC, Intel Xeon).", "r²SCAN relaxation, 128 runs (174 atoms): 119 to 1,285 s each on 16 vCPUs (AMD EPYC, Intel Xeon).", "HSE06 single point, 3 runs (174 atoms): 583 to 1,109 s each on 16 vCPUs (AMD EPYC, Intel Xeon)."]}